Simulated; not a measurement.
{"formula": "BaSrZnS3", "space_group": "Pnma", "property": "band gap under pressure", "method": {"name": "r²SCAN+rVV10, from cells of slightly less and more volume with the shape and atoms relaxed, at 0 K", "program": "dft", "known_error": "In our tests of r²SCAN on nine mostly stiff crystals without moments, the gap's dE/d ln V was on average 1.0 eV from the measured one and its dE/dP 7 meV per GPa, though a soft crystal's error per GPa can be many times that."}, "notes": ["The remaining notes are on the crystal's structure and ground state.", "The gap in r²SCAN+rVV10 is typically 20 to 30% too narrow, by our tests."], "structure": {"cell": {"a": 8.599, "b": 4.082, "c": 16.962}, "sites": [["Ba", "4c", 0.2411, 0.25, 0.0429], ["Sr", "4c", 0.078, 0.25, 0.7822], ["Zn", "4c", 0.1342, 0.25, 0.3636], ["S", "4c", 0.1827, 0.25, 0.2285], ["S", "4c", 0.3788, 0.25, 0.4207], ["S", "4c", 0.4981, 0.25, 0.897]], "relaxed_in": "r²SCAN+rVV10", "starting_structure": "a calculated one from the Open Quantum Materials Database"}, "values": {"gap_slope_with_pressure_meV_per_GPa": -34.3, "gap_slope_with_log_volume_eV": 1.82, "least_direct_gap_slope_with_log_volume_eV": 1.82, "hydrostatic_bulk_modulus_GPa": 53.0}, "ground_state": {"method": "r²SCAN+rVV10", "program": "dft", "energy_above_hull_meV_per_atom": 8, "band_gap_eV": 2.53, "magnetic_order": "none"}, "notes_on_the_results": {"notes": ["With 2% less and more volume (steps of 0.02 in ln V), and the shape and atoms relaxed, the pressure changes by +1.11 and −1.01 GPa, which is a bulk modulus of 53.0 GPa. Each 1% of volume changes a by 0.30%, b by 0.35% and c by 0.35%.", "The r²SCAN+rVV10 gap changes by −38 meV when squeezed and by +35 meV when stretched, so dE/d ln V is 1.82 eV and dE/dP is −34.3 meV per GPa.", "The gap stays direct, so the least direct gap has nearly the same slope."]}, "run_times": {"this_property": ["r²SCAN+rVV10 relaxation in a fixed cell, 6 runs (24 atoms, 80 k-points): from 16 s (1 step) to 39 s (3 steps) on 16 vCPUs (AMD EPYC), summing to 3.0 min.", "r²SCAN+rVV10 single point with band energies, 3 runs (24 atoms, 16 k-points, bands at 44 k-points): 9 to 19 s each on 16 vCPUs (AMD EPYC), summing to 47 s.", "Together these used 61 vCPU-minutes."]}}